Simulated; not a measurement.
{"series": "S in place of N at the dislocations of AlN", "what_changes": "the dislocation", "about": "These values are gathered from the members' own records, and the series may have further members that aren't given here. A pair of members is compared in the methods that have both. The methods disagree on it if two put it in opposite orders, each by more than any stated margin, and it's otherwise too close to tell if one is within that margin. Signs are counted likewise. A percentage is null where the mean size is within the margin. Agreement between methods doesn't show that they're right.", "quantities": [{"quantity": "the binding energy at the best place found, with the Fermi level at mid-gap unless a note says otherwise, in eV (positive for attraction)", "methods_and_checks": ["Plane-wave PAW DFT, on periodic arrays of dislocations 1 to 4 nm apart. r²SCAN relaxed the structures, and the other methods are single points. This kind of calculation missed its small check against measurements. In Si, r²SCAN binds neutral O 44% and neutral B 90% more strongly than measured, and neutral Au 53% more weakly, though measurements average over sites. A weaker check of sites, mostly against images of nitride alloys, passed with 9 of 10: in eight cases in GaN, AlN and diamond (four from one experiment) r²SCAN puts the solute on the observed side of the core, as its size alone would, and in GaN it picks the dislocation that gathers more Al, but not the one that gathers more Mg. Binding energies in other hosts, and the charge levels, are unchecked."], "members": [{"member": "perfect basal screw dislocation (shuffle set)", "note": "Its charge is +1 at the core and +1 in the perfect crystal.", "r²SCAN": 1.23, "HSE06": 1.23, "dielectric-dependent r²SCAN hybrid": 1.27}, {"member": "threading edge (a-type) dislocation (4 ring)", "note": "Its charge is +1 at the core and +1 in the perfect crystal. Its record lists doubts.", "r²SCAN": 2.52, "HSE06": 2.46, "dielectric-dependent r²SCAN hybrid": 2.47}, {"member": "threading screw (c-type) dislocation", "note": "Its charge is +1 at the core and +1 in the perfect crystal.", "r²SCAN": 3.1, "HSE06": 3.11, "dielectric-dependent r²SCAN hybrid": 3.21}, {"member": "threading mixed (a+c) dislocation", "note": "Its charge is 0 at the core and +1 in the perfect crystal. Its record lists doubts."}]}]}